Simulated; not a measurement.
{"formula": "La5V2O12", "space_group": "C2", "property": "band gap", "method": {"name": "HSE06, without phonons or spin–orbit coupling", "program": "dft", "known_error": "In our tests on seven magnetic oxides of Ti or V, HSE06's gap was 0.9 to 2.2 eV wider than the measured one."}, "notes": ["The least direct gap is taken within one spin.", "Excitations within a partly filled d shell can absorb light far below this gap.", "Coordinates of k are in the reciprocal axes of the conventional cell.", "The remaining notes are on the crystal's structure and ground state.", "r²SCAN+U can choose the wrong magnetic order, or give one to a crystal that really has none.", "A U can give moments to a compound with one d electron that really has none, as it does the metal SrVO₃, and VO₂, whose ions really pair.", "With a U, an order of the d orbitals can distort a crystal far more than it really does."], "caution": "The crystal's structure or ground state is in some doubt; see the notes after the results.", "values": {"band_gap_eV": 2.88, "gap_type": "indirect", "valence_top_at": "zone-boundary point k = (0.5, 0.5, −0.5)", "conduction_bottom_at": "zone-boundary point k = (1, 0, −0.5)", "least_direct_gap_eV": 2.98, "least_direct_gap_at": "zone-boundary point k = (0.5, 0.5, −0.5)", "sizes_of_the_largest_moments_within_atomic_spheres_μB": {"V": 0.76}}, "structure": {"cell": {"a": 12.693, "b": 6.089, "c": 7.764, "beta": 107.44}, "sites": [["La", "2a", 0, 0, 0], ["La", "4c", 0.1879, 0.4974, 0.8554], ["La", "4c", 0.1917, 0.4995, 0.3353], ["V", "2b", 0, 0.2006, 0.5], ["V", "2b", 0, 0.7274, 0.5], ["O", "4c", 0.0013, 0.5022, 0.3333], ["O", "4c", 0.0015, 0.0182, 0.672], ["O", "4c", 0.1501, 0.2599, 0.5726], ["O", "4c", 0.1507, 0.7478, 0.573], ["O", "4c", 0.1552, 0.7502, 0.0808], ["O", "4c", 0.1557, 0.2483, 0.0816]], "relaxed_in": "r²SCAN+U (U = 1 eV on V)", "starting_structure": "a calculated one from the Alexandria database"}, "ground_state": {"method": "r²SCAN+U", "program": "dft", "energy_above_hull_meV_per_atom": 26, "band_gap_eV": 1.47, "magnetic_order": "ferromagnetic", "kind_of_order_is_decided_in_this_method": false}, "notes_on_the_results": {"notes": ["Both edges belong to the majority spin.", "The remaining notes are on the crystal's structure and ground state.", "The crystal's relaxation began in space group C2/m with 19 atoms in the primitive cell, and didn't keep that symmetry.", "The magnetic order is undecided, since the lowest states are too close to rank with confidence.", "The gap depends on the order: in r²SCAN+U and on the same k-points, another state, with opposed spins and no net moment, has a gap that is 0.06 eV wider."]}, "run_times": {"this_property": ["HSE06 single point with band energies (19 atoms, 30 k-points, bands at 5 k-points, spin-polarised): 5.9 min on 16 vCPUs (AMD EPYC)."]}}